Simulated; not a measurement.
{"fragment": "F", "formula": "F", "face": "Ni₂Al₃(10-11)", "about": "Part of a network of reactions for the thermal atomic layer deposition of Ni2Al3 on itself. The slab was cut from the crystal at rev-vdW-DF2's lattice (a = 4.023, c = 4.895 Å), and is 8.5 Å thick, with its lowest 56% of atoms held and Al outermost. In rev-vdW-DF2 it had the lowest surface energy of 27 endings of 9 low-index faces that aren't polar, each in its smallest cell, at chemical potentials midway between those of the film's equilibria with its two neighbouring solids. In rev-vdW-DF2's tests of this slab with Cl, CO and an adatom, a finer k-mesh than the energies' moved an energy of adsorption by up to 0.01 eV (0.9%), a wider cell (where the site was the same) by 0.01 eV (0.9%), and more held layers by 0.04 eV (2.9%), where the percentages are of those energies' mean size.", "method": "Plane-wave PAW DFT. rev-vdW-DF2 made the structures and vibrations, from starts that learned potentials proposed, and r²SCAN+rVV10, optB88-vdW and RPBE are single points on those structures. optB88-vdW is close kin to rev-vdW-DF2, so their agreement shows little, and RPBE has no dispersion, so it binds large fragments too weakly. A star marks what is adsorbed. Each fragment is alone in its cell on a clean face, where a film that grows is crowded and rough. Energies are electronic, with no zero-point energy unless they say so. The slab is Al60Ni30, with its lowest 50 atoms held, in a cell of 1.21 nm² by 22.5 Å, with a dipole correction. Its k-mesh is 2×2 shifted for structures and 3×3 for energies, which are extrapolated from a Gaussian smearing of 0.2 eV. Each energy had a search for lower electronic states. rev-vdW-DF2's also tested for a magnet, and the other methods have spin only where it found one. Free molecules and solids were relaxed in rev-vdW-DF2 too, in cells and meshes of their own, and each method has one cutoff for them and the slab. Atoms count as bonded within 1.22 times the sum of their covalent radii plus 0.1 Å, and hollows of different stacking aren't told apart. Wavenumbers are with the slab held still, so by the reduced mass the stretch of a bond to one of its atoms is too low, by up to about half where that atom is much the lighter.", "search": "The learned potential PET-MAD relaxed 32 starts, which were made by docking it at random sites. Another learned potential relaxed 48 more starts. DFT relaxed 3 of the proposed structures.", "known_errors": ["Against 9 binding energies of H, O and small molecules on Ru, Rh and Ir, derived from measurements, the mean absolute error was 0.33 eV (29% of the mean size) in rev-vdW-DF2, 0.49 (43%) in r²SCAN+rVV10, 0.33 (29%) in optB88-vdW and 0.29 (25%) in RPBE. In rev-vdW-DF2, all of them were too strong. RPBE's error is mostly that of NH₃ and two alkanes, which it binds too weakly or not at all. In rev-vdW-DF2, 7 differences between them of over 0.2 eV (0.61 on average) were 25% off, and 100% had the right sign. So rev-vdW-DF2 missed our pass mark (0.2 eV and 25%, with differences under 50% off and 85% right in sign). Trends between faces are barely tested. No measured case had a halogen, a precursor or a large ligand, or was on Mo or a compound.", "A random 75 early fragments were searched again, about three times as hard and from another seed. In rev-vdW-DF2 that found a state over 0.1 eV lower (3% of a mean formation energy) in 6 of them, by at most 0.8 eV. The larger ones among them had had about 50 to 65 starts on PET-MAD, where later ones have 112."], "adsorption_energy_eV": {"reaction": "F(g) → F*", "unpaired_electrons_in_the_gas": 1, "rev-vdW-DF2": -6.0, "r²SCAN+rVV10": -5.9, "optB88-vdW": -6.01, "RPBE": -5.56, "range": "0.45 eV, 8% of their mean size (0.11 eV without RPBE)", "signs": "agree"}, "formation_energy_eV": {"reaction": "HF(g) → F* + 0.5 H2(g)", "rev-vdW-DF2": -2.1, "r²SCAN+rVV10": -2.23, "optB88-vdW": -2.21, "RPBE": -1.87, "range": "0.36 eV, 17% of their mean size (0.13 eV without RPBE)", "signs": "agree"}, "desorption": {"about": "Whole, by detailed balance with an ideal gas, assuming that every collision sticks with no barrier, on 15 sites a nm². It may react sooner. The adsorbate's atoms vibrate harmonically on a rigid slab, with imaginary modes and those under 50 cm⁻¹ raised to that, which understates the entropy of what is loosely bound.", "°C": [200, 300, 400], "rev-vdW-DF2_zero_point_change_on_adsorbing_eV": 0.04, "free_energy_of_adsorption_at_10_Pa_eV": {"rev-vdW-DF2": [-4.98, -4.77, -4.56], "r²SCAN+rVV10": [-4.88, -4.67, -4.47], "optB88-vdW": [-4.99, -4.78, -4.57], "RPBE": [-4.54, -4.33, -4.12]}, "log10_rate_constant_per_s": {"rev-vdW-DF2": [-48.7, -37.7, -29.9], "r²SCAN+rVV10": [-47.7, -36.9, -29.2], "optB88-vdW": [-48.9, -37.8, -30.0], "RPBE": [-44.1, -33.8, -26.6], "range": [4.8, 4.0, 3.4], "range_without_RPBE": [1.2, 0.9, 0.8]}}, "in_rev-vdW-DF2": {"bonded": "F to 2 Al", "bonds_to_the_slab_Å": {"F1–Al(s)": [1.92, 1.93]}, "bader_charge_e": -0.97, "work_function_eV": {"clean": 3.87, "with_it": 3.96}, "largest_move_of_a_slab_atom_Å": 0.35, "wavenumbers_cm-1": "163 190 361", "poses_and_their_eV_above_it_on_the_structures_mesh": [["F to 1 Al", -0.01], ["F to 2 Al", 0.0], ["F to 2 Al", 0.3]], "structure_Å": "F1 0.00 0.00 1.49; Al(s) 0.27 -1.34 0.15; Al(s) -0.30 1.35 0.15"}, "run_times": ["a search for a fragment's poses with the learned potential PET-MAD (91 atoms): 83 s on 16 vCPUs (Intel Xeon).", "relaxations with a learned potential, and not DFT (91 atoms): 4 s on one shared H100.", "rev-vdW-DF2 relaxation of a slab, 4 runs (90 to 91 atoms): 31 to 153 s each on 16 vCPUs (AMD EPYC, Intel Xeon).", "rev-vdW-DF2 single point on a slab, with a search for lower electronic states, 4 runs (90 to 91 atoms): 27 to 239 s each on 16 vCPUs (AMD EPYC, Intel Xeon).", "r²SCAN+rVV10 single point on a slab, with a search for lower electronic states, 2 runs (90 to 91 atoms): 115 to 180 s each on 16 vCPUs (AMD EPYC, Intel Xeon).", "optB88-vdW single point on a slab, with a search for lower electronic states, 2 runs (90 to 91 atoms): 38 to 52 s each on 16 vCPUs (AMD EPYC).", "RPBE single point on a slab, with a search for lower electronic states, 2 runs (90 to 91 atoms): 39 to 40 s each on 16 vCPUs (AMD EPYC, Intel Xeon).", "rev-vdW-DF2 force constants of an adsorbate by finite differences in the DFT code (91 atoms): 146 s on 16 vCPUs (Intel Xeon)."]}